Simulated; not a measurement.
{"material": "amorphous Ga₂₇Ge₅Se₆₈", "nominal_atomic_percent": {"Ga": 27.0, "Ge": 5.0, "Se": 68.0}, "how_its_cells_were_made": "A learned potential (a NEP) cooled 6 melts of about 100 atoms (starting temperature 1200 K) at 0.7 K/ps, under 0.3 GPa, and another, PET-MAD, annealed them. VASP, in r²SCAN+rVV10 without spin, then relaxed each glass's atoms and volume at 0 K. The melts were cooled under a load, which was chosen to bring six trial glasses near their measured densities. So fast a quench leaves more disorder than a real glass has, and the composition may really crystallise or unmix.", "cell": "Number 3 of 6. One cell's values scatter about the glass's.", "atoms_in_the_cell": {"Ga": 26, "Ge": 5, "Se": 66}, "structure": {"method": "A learned potential's quench, last relaxed in r²SCAN+rVV10 by our DFT code.", "cubic_cell_side_angstrom": 13.901, "positions_angstrom": {"Ga": [[5.32, 2.83, 9.91], [1.5, 9.19, 10.79], [5.25, 1.14, 6.57], [13.34, 0.78, 1.1], [9.9, 6.95, 2.21], [3.44, 12.66, 5.77], [4.05, 8.83, 8.98], [4.21, 11.1, 11.77], [6.28, 13.86, 11.71], [12.67, 6.48, 0.53], [7.92, 11.96, 0.76], [12.2, 8.0, 11.19], [1.15, 7.83, 7.88], [2.36, 2.26, 6.89], [9.26, 10.12, 7.22], [11.3, 2.26, 9.73], [7.7, 8.92, 13.84], [9.93, 0.33, 2.67], [6.71, 2.66, 2.42], [6.64, 13.46, 3.96], [6.08, 5.86, 1.91], [10.05, 0.43, 12.82], [1.74, 9.05, 4.67], [4.02, 4.46, 0.41], [8.54, 7.29, 10.46], [6.22, 11.56, 7.27]], "Ge": [[10.43, 8.49, 4.94], [0.51, 11.79, 3.31], [0.64, 4.1, 1.55], [13.05, 2.9, 12.11], [9.37, 4.87, 7.78]], "Se": [[13.33, 3.52, 9.87], [6.35, 11.62, 10.96], [8.19, 8.73, 5.6], [1.99, 10.06, 8.5], [0.19, 4.8, 13.14], [13.42, 2.14, 5.33], [0.38, 7.14, 10.15], [12.76, 8.59, 13.37], [11.17, 6.32, 8.35], [0.25, 6.25, 2.43], [8.45, 12.35, 7.44], [0.78, 3.89, 6.23], [4.01, 6.36, 5.94], [7.04, 7.34, 12.28], [0.23, 7.54, 5.77], [7.37, 1.13, 5.62], [9.13, 9.58, 9.74], [4.17, 0.59, 12.84], [7.11, 1.36, 9.99], [9.81, 2.56, 7.95], [5.94, 10.53, 1.1], [9.12, 2.51, 2.61], [13.26, 0.42, 7.06], [1.15, 9.72, 2.44], [10.7, 6.02, 4.58], [5.38, 0.68, 2.31], [4.06, 8.49, 5.03], [11.94, 13.8, 9.8], [9.44, 10.48, 13.62], [1.23, 0.68, 8.38], [3.27, 6.57, 8.22], [0.26, 0.99, 12.75], [5.91, 4.46, 3.85], [4.1, 11.7, 0.2], [4.46, 13.12, 7.98], [2.23, 12.39, 11.1], [1.33, 13.62, 2.14], [2.66, 2.95, 1.67], [10.6, 2.72, 12.13], [11.47, 9.9, 9.96], [5.43, 5.03, 10.78], [8.57, 12.27, 3.1], [12.69, 2.81, 2.18], [3.79, 8.7, 11.44], [8.74, 5.06, 5.48], [10.71, 6.1, 10.71], [0.57, 10.98, 12.02], [3.29, 2.12, 11.24], [11.44, 13.87, 4.56], [7.62, 7.73, 2.2], [7.45, 5.81, 8.87], [11.19, 8.89, 2.74], [10.03, 12.97, 10.83], [4.52, 3.19, 7.62], [3.32, 4.52, 11.89], [12.07, 11.76, 3.77], [6.41, 3.94, 0.31], [7.75, 0.3, 13.69], [3.32, 1.06, 4.97], [11.29, 13.38, 0.77], [5.4, 11.55, 4.86], [10.48, 5.55, 0.45], [4.03, 6.74, 1.04], [6.15, 9.31, 8.13], [11.55, 9.69, 6.63], [1.36, 11.47, 5.6]]}}, "density": {"method": "The volume that VASP's r²SCAN+rVV10 gave after the learned potential's quench.", "known_error": "It was about 4% under the measured density in 32 chalcogenide glasses and films.", "g_per_cm3": 4.57}, "thermal_conductivity": {"method": "Calculated by the harmonic theory of Allen and Feldman, in r²SCAN+rVV10 without spin, by our plane-wave PAW DFT code. That relaxed the cell's atoms again at its volume, to 0.003 eV/Å, and found its force constants by perturbation theory, at 420 eV and Γ. They were interpolated to 4×4×4 wavevectors. The long-ranged forces of the Born charges are left out in this cell, where the filled and empty levels at that k-point, which may be a defect's, lie within 0.5 eV, and the levels there are smeared by 0.05 eV. A mode's diffusivity sums its couplings to the others by the heat flux, and we gave that sum's delta function a Gaussian's standard deviation of 0.44 meV, which is four spacings of the lower half of the modes. The modes have Bose–Einstein statistics, and the structure is frozen at every temperature. Anharmonicity, the long free paths of sound waves, any electrons' heat and a film's interfaces are left out.", "known_error": "It usually reads low, and it failed its check on changes. For about 35 chalcogenide glasses and films at room temperature, it gave a median of about 0.75 of the measured value, and 0.6 to 1.15 for eight in ten. Most bulk selenides read about 0.7, as did Ge₂Sb₂Te₅, the best-measured film, while one laboratory's films and two Te-rich glasses mostly read high. It followed the changes among bulk Ge–Ga–Se glasses, but among like tellurides it did worse than assuming none. Other temperatures are unchecked, and many such glasses soften or crystallise below 600 K.", "at_300_k_w_per_m_k": 0.16, "along_x_y_and_z_at_300_k_w_per_m_k": [0.172, 0.144, 0.163], "by_temperature_w_per_m_k": {"100 K": 0.141, "150 K": 0.151, "200 K": 0.156, "250 K": 0.158, "300 K": 0.16, "400 K": 0.161, "500 K": 0.162, "600 K": 0.162}}, "run_times": ["r²SCAN+rVV10 relaxation, perturbation theory and Allen–Feldman sums in our DFT code (97 atoms): 2,914 s on 16 vCPUs (AMD EPYC)."]}